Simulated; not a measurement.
{"formula": "Bi6MoO12", "space_group": "R-3", "property": "band gap", "method": {"name": "HSE06, without phonons or spin–orbit coupling, but for the values that name the coupling", "program": "dft", "known_error": "In our tests on 25 oxides of early transition metals to which it gave 2 to 4 eV, HSE06 missed the measured gap, mostly an edge of absorption, by 0.4 eV on average, and was usually too wide."}, "notes": ["The change that spin–orbit coupling makes to the gap is from HSE06 made self-consistent with it.", "Coordinates of k are in the reciprocal axes of the conventional cell."], "values": {"band_gap_eV": 2.7, "gap_type": "indirect", "valence_top_at": "zone-boundary point k = (0, 1, 0.5)", "conduction_bottom_at": "zone-boundary point k = (0.5, 0, 0.5)", "least_direct_gap_eV": 2.98, "least_direct_gap_at": "zone-boundary point k = (0.5, 0, 0.5)", "band_gap_with_spin_orbit_eV": 2.44, "least_direct_gap_with_spin_orbit_eV": 2.77}, "structure": {"cell": {"a": 10.407, "c": 9.354}, "sites": [["Bi", "18f", 0.0472, 0.2387, 0.6599], ["Mo", "3a", 0, 0, 0], ["O", "18f", 0.0412, 0.1694, 0.8837], ["O", "18f", 0.0397, 0.2001, 0.3861]], "relaxed_in": "r²SCAN", "starting_structure": "a calculated one from the Alexandria database"}, "ground_state": {"method": "r²SCAN", "program": "dft", "energy_above_hull_meV_per_atom": 31, "band_gap_eV": 2.02, "band_gap_with_spin_orbit_eV": 1.81, "magnetic_order": "none"}, "run_times": {"this_property": ["HSE06 single point with band energies, 2 runs (19 atoms): 24 s (3×3×3 k-mesh, bands at 2 k-points) and 50 s (54 k-points, bands at 4 k-points) on 16 vCPUs (AMD EPYC).", "HSE06+SOC single point with band energies (19 atoms, 3×3×3 k-mesh, bands at 2 k-points): 1.9 min on 32 vCPUs (AMD EPYC).", "Together these used 79 vCPU-minutes."]}}